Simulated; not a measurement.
{"formula": "V3CoNi12", "space_group": "P4/mmm", "property": "Bader charges", "method": {"name": "r²SCAN, with Bader's analysis of the density", "program": "our DFT code", "known_error": "In our tests on over 100 crystals, our DFT code's and VASP's mean charges of an element differed by 0.01 e in the median, and by about 0.3 e at most, in perchlorates, where our DFT code's match a calculation with all the electrons."}, "notes": ["Sites are numbered by element in the order of the structure's list, and are given only where an element's atoms differ by 0.05 e or more.", "A Bader charge is not an oxidation state: in a salt it's usually smaller, and in an alloy it also counts how the atoms share the space.", "Our own script averages the atoms' charges, and gives any maximum of the density on a bond between two like atoms of a non-metal or metalloid to those atoms.", "Electrons between the atoms, as in an electride, count as an atom's unless the density has a maximum there.", "The remaining notes are on the crystal's structure and ground state.", "r²SCAN puts the magnetic metals Cr, Fe and Co too low in energy beside many of their compounds, so one that has been made can seem unstable, most of all where that element is among its competing phases.", "r²SCAN can give a metal moments that are too large, or that the real one lacks, and can choose the wrong order."], "caution": "The crystal's structure or ground state is in some doubt; see the notes after the results.", "structure": {"cell": {"a": 3.516, "c": 14.049}, "sites": [["V", "1a", 0, 0, 0], ["V", "2g", 0, 0, 0.2562], ["Co", "1b", 0, 0, 0.5], ["Ni", "1c", 0.5, 0.5, 0], ["Ni", "1d", 0.5, 0.5, 0.5], ["Ni", "2h", 0.5, 0.5, 0.2487], ["Ni", "4i", 0, 0.5, 0.1257], ["Ni", "4i", 0, 0.5, 0.3733]], "relaxed_in": "r²SCAN", "starting_structure": "a calculated one from the Alexandria database"}, "values": {"mean_charges_e": {"V": 1.16, "Co": 0.26, "Ni": -0.31}, "charges_of_unlike_sites_e": {"Ni1": -0.38, "Ni2": -0.11, "Ni3": -0.37, "Ni4": -0.37, "Ni5": -0.25}, "mean_basin_volumes_Å3": {"V": 9.0, "Co": 10.6, "Ni": 11.3}}, "ground_state": {"method": "r²SCAN", "program": "our DFT code", "energy_above_hull_meV_per_atom": 47, "magnetic_order": "ferrimagnetic", "kind_of_order_is_decided_in_this_method": false}, "notes_on_the_results": {"notes": ["The remaining notes are on the crystal's structure and ground state.", "The magnetic order is undecided, since the lowest states are too close to rank with confidence."]}, "run_times": {"this_property": ["Our DFT code, r²SCAN single point with Bader charges (16 atoms, 1,568 k-points, spin-polarised): 3.0 min on 16 vCPUs (Intel Xeon)."]}}